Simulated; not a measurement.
{"subject": "Diffusion of one Cu adatom at a close-packed step, with Sn in every second site of its edge, of Cu(100)", "series": ["Cu adatoms at a close-packed step of Cu(100), with a solute in its edge, in which the solute changes"], "substrate": "The cell has Cu₇₈Sn₂ and one adatom, in 10.07 × 11.54 Å at 84°, and is 22.9 Å high. It was cut from the fcc crystal (a = 3.561 Å in r²SCAN+rVV10), with close-packed rows along x, and its lowest 40 atoms are held. The slab is the vicinal (9 1 1) face, whose straight steps have no kinks and lie only four or five rows apart. The added element's arrangement is a chosen model, and wasn't compared with others, such as mixed, clustered or misfitted ones. The clean slab was relaxed in each semilocal method, also from one random shake, which found nothing lower by over 0.02 eV. No other reconstruction was tried, whatever the real face does.", "method": {"r²SCAN+rVV10": "Plane-wave PAW in the DFT code, with a cutoff of 450 eV (the middle of a smooth one), 3 × 3 k-points centred on Γ, Gaussian smearing of 0.15 eV extrapolated to zero, and a dipole correction. Sites and saddles were run without spin, unless a test of each found a lower magnetic state. Each site and saddle is converged to 0.03 eV/Å on DFT's own forces, and each saddle's DFT curvature along its path is negative or nearly zero, unless a doubt says otherwise. Forces had an SCF tolerance of 1e-6 eV an atom, which is looser than the default. Each energy had the default, and the program's search for lower electronic states.", "PBEsol": "Converged in the same way at its own lattice constant (+0.1%), with a cutoff of 420 eV. Its points began at r²SCAN+rVV10's, and it had no search of its own for other sites or paths.", "RPBE": "Converged in the same way at its own lattice constant (+3.2%), with a cutoff of 420 eV. Its points began at r²SCAN+rVV10's, and it had no search of its own for other sites or paths.", "search": "The learned potential PET-MAD-S v1.6.0, corrected to this case's 46 r²SCAN+rVV10 points, proposed the structures. From 34 unlike places it found 8 sites and traced 15 paths between sites, and 4 exchanges with one surface atom, of which DFT followed the lowest if it came within about 0.6 eV of the hops. Every energy here is DFT's, but which sites a saddle joins, and the stability of each point in other directions, rest on that corrected potential.", "left_out": "The energies have no zero-point or thermal part, and no spin–orbit coupling. The cell is neutral, and the surface has no defects but those named."}, "known_errors": ["Against 5 measured barriers along steps, r²SCAN+rVV10's median error is 35% (0.27 eV), and against 10 measured Ehrlich–Schwoebel barriers it is 0.15 eV (120% of their mean size), with 0.68 eV the worst. PBEsol's are 39% and 136%, and RPBE's 30% and 98%. Always guessing the median measured value would err by 18% and 0.05 eV (44%), so both miss our marks. It was noticed afterwards that one measured descent probably counts from a trap at the step's brink. Counted so, r²SCAN+rVV10's median error falls to 0.10 eV (85%), which still misses. Real steps have kinks, at which descent can be easier. On flat faces, mostly of metals, r²SCAN+rVV10's barriers have a median error of 26% against 87 measurements, which misses our mark of 20%.", "Against 26 measured adsorption energies of metal atoms, nearly all on metals, r²SCAN+rVV10's median error is 26% (0.53 eV; always guessing the measured median gives 15%), and it binds too strongly in 21. That misses our mark of 10%.", "A harder search from other starts, begun on another potential, was made for 7 random cases of this sort (1 slower one had not ended, and may do worse). It changed none of 27 barriers by over 0.03 eV, and 1 more had a value in only one of the searches. Rearranged structures are only met by chance, and it met one over 0.1 eV below the usual search's lowest in none of those cases.", "In 4 random cases at steps, one more layer with a finer k-mesh and more vacuum changed barriers by a mean of 0.02 eV (4% of their mean size) and at most 0.05 eV, and adsorption energies by a mean of 0.01 eV (1% or less of their mean size) and at most 0.01 eV. It changed one case's Ehrlich–Schwoebel barriers by more, from +0.09 to -0.06 eV by a hop, and from -0.07 to -0.16 by exchange. Wider terraces weren't tried. "], "meanings": "An adsorption energy is from the clean slab and the free atom, and is negative where the atom binds. The terrace's hop runs along the step, between the first and second rows behind the edge's own. A barrier for descending counts from the lowest site at the brink, or from the terrace's if the brink has none. An Ehrlich–Schwoebel barrier is the descent's saddle less that of the terrace's hop. In an exchange the adatom takes the place of an atom of the edge, and pushes it out to the step's foot. Exchange on the terrace and along the foot isn't covered, though on some (100) faces it is the terrace's easier move.", "doubts": ["Some of these results are doubtful; see the notes after them."], "energies_eV": {"barrier for hopping on the terrace": {"r²SCAN+rVV10": 0.621, "PBEsol": 0.631, "RPBE": 0.51}, "barrier for hopping along the step's foot": {"r²SCAN+rVV10": 0.418, "PBEsol": 0.421, "RPBE": 0.334}, "barrier for descending by a hop": {"r²SCAN+rVV10": 0.835, "PBEsol": 0.823, "RPBE": 0.629}, "Ehrlich–Schwoebel barrier, by a hop": {"r²SCAN+rVV10": 0.343, "PBEsol": 0.299, "RPBE": 0.198}, "barrier for descending by exchange": {"r²SCAN+rVV10": 0.244, "PBEsol": 0.269, "RPBE": 0.255}, "Ehrlich–Schwoebel barrier, by exchange": {"r²SCAN+rVV10": -0.247, "PBEsol": -0.255, "RPBE": -0.176}, "energy at the step's foot, from the terrace": {"r²SCAN+rVV10": -0.42, "PBEsol": -0.416, "RPBE": -0.293}, "adsorption energy at the step's foot": {"r²SCAN+rVV10": -3.836, "PBEsol": -3.784, "RPBE": -2.798}, "adsorption energy in the rearranged structure": {"r²SCAN+rVV10": -3.923}}, "agreement_between_methods": ["The barrier for hopping along the step's foot spans 0.087 eV among these 3 methods, or 22% of their mean size.", "The adsorption energy at the step's foot spans 1.038 eV among these 3 methods, or 30% of their mean size.", "Of descent by a hop and descent by exchange, descent by exchange is lower in r²SCAN+rVV10, PBEsol and RPBE.", "They agree on the sign of each energy that more than one of them gives."], "rates_per_second": {"about": "At 25, 100, 250 and 400 °C, for crossing one copy of that saddle from the site that its barrier counts from, by transition-state theory with no tunnelling or recrossing. Every method takes r²SCAN+rVV10's prefactors, which treat the adatom alone, on a held slab, as a quantum harmonic oscillator. The prefactors haven't been checked against measurements, and an error of 0.1 eV in a barrier changes a rate 49-fold at 25 °C and 5.6-fold at 400 °C.", "hopping on the terrace": {"prefactor": "3.6e12, 3.6e12, 3.6e12, 3.6e12 (from vibrations of 3.7, 3.8 and 5.2 THz at the site, and 3.6 and 5.7 THz across the saddle)", "r²SCAN+rVV10": "1.2e2, 1.5e4, 3.8e6, 8.1e7", "PBEsol": "7.9e1, 1.1e4, 3.0e6, 6.8e7", "RPBE": "8.7e3, 4.7e5, 4.4e7, 5.5e8", "fastest_over_slowest": "1.1e2, 43, 15, 8.1"}, "hopping along the step's foot": {"prefactor": "3.3e12, 3.3e12, 3.3e12, 3.3e12 (from vibrations of 3.4, 4.2 and 5.1 THz at the site, and 4.2 and 5.4 THz across the saddle)", "r²SCAN+rVV10": "2.8e5, 7.4e6, 3.1e8, 2.4e9", "PBEsol": "2.5e5, 6.7e6, 2.9e8, 2.3e9", "RPBE": "7.4e6, 1.0e8, 2.0e9, 1.0e10", "fastest_over_slowest": "30, 15, 6.9, 4.5"}, "descending by a hop": {"prefactor": "4.9e12, 4.8e12, 4.8e12, 4.8e12 (from vibrations of 3.4, 4.3 and 5.0 THz at the site, and 2.8 and 5.6 THz across the saddle)", "r²SCAN+rVV10": "3.7e-2, 2.5e1, 4.3e4, 2.7e6", "PBEsol": "6.0e-2, 3.7e1, 5.7e4, 3.3e6", "RPBE": "1.1e2, 1.5e4, 4.2e6, 9.4e7", "fastest_over_slowest": "3.0e3, 6.1e2, 96, 35"}, "descending by exchange": {"prefactor": "3.6e12, 3.6e12, 3.6e12, 3.6e12 (assumed to be that for hopping on the terrace, so these rates may be tenfold off or more)", "r²SCAN+rVV10": "2.7e8, 1.8e9, 1.6e10, 5.4e10", "PBEsol": "1.0e8, 8.5e8, 9.3e9, 3.5e10", "RPBE": "1.8e8, 1.3e9, 1.3e10, 4.5e10", "fastest_over_slowest": "2.6, 2.2, 1.7, 1.5"}}, "sites_and_saddles_in_r²SCAN+rVV10": {"terrace site": {"nearest_neighbours_A": "1 Cu at 2.37, 1 Cu at 2.38, 2 Cu at 2.39", "distance_beyond_the_edge's_row_A": -3.76, "height_over_the_edge's_row_A": 1.59, "most_displaced_atom_of_the_slab": "Cu, by 0.05 Å", "adatom's_Bader_charge_e": -0.02, "adatom's_Hirshfeld_moment_muB": 0.0, "change_in_the_work_function_eV": -0.13, "atoms_around_the_adatom_A": "Cu 0.00 0.00 0.00; Cu 1.28 1.48 -1.35; Cu -1.28 -1.01 -1.74; Cu -1.28 1.50 -1.35; Cu 1.28 -1.02 -1.74; Cu 0.00 0.54 -3.30; Cu 0.00 -1.96 -3.68; Cu -2.51 0.53 -3.29; Cu 2.52 0.53 -3.29; Cu 0.01 3.02 -2.90"}, "saddle on the terrace": {"energy_over_the_terrace_site_eV": 0.621, "nearest_neighbours_A": "1 Cu at 2.28, 1 Cu at 2.29", "distance_beyond_the_edge's_row_A": -3.73, "height_over_the_edge's_row_A": 1.83, "most_displaced_atom_of_the_slab": "Cu, by 0.07 Å", "adatom's_Bader_charge_e": 0.02, "adatom's_Hirshfeld_moment_muB": 0.0, "change_in_the_work_function_eV": -0.2, "adatom's_rough_share_of_the_motion_along_the_path": 0.94, "atoms_around_the_adatom_A": "Cu 0.00 0.00 0.00; Cu 0.00 1.56 -1.67; Cu 0.00 -1.00 -2.05; Cu -2.48 1.45 -1.56; Cu 2.49 1.44 -1.56; Cu -2.49 -0.99 -1.96; Cu 2.50 -0.99 -1.97; Cu -1.27 0.55 -3.55; Cu 1.27 0.55 -3.55; Cu 0.00 4.00 -1.22; Cu 0.00 -3.45 -2.38"}, "site at the brink": {"energy_over_the_terrace_site_eV": 0.13, "nearest_neighbours_A": "1 Cu at 2.36, 1 Cu at 2.40, 1 Cu at 2.42, 1 Sn at 2.54", "distance_beyond_the_edge's_row_A": -1.38, "height_over_the_edge's_row_A": 1.64, "most_displaced_atom_of_the_slab": "Sn, by 0.24 Å", "adatom's_Bader_charge_e": -0.03, "adatom's_Hirshfeld_moment_muB": 0.0, "change_in_the_work_function_eV": -0.18, "atoms_around_the_adatom_A": "Cu 0.00 0.00 0.00; Cu -1.21 -0.90 -1.81; Cu 1.35 -0.88 -1.78; Cu -1.17 1.61 -1.38; Sn 1.40 1.91 -0.91; Cu 0.09 0.69 -3.33; Cu 0.08 -1.81 -3.72; Cu -1.17 -3.34 -2.19; Cu -2.43 0.68 -3.33; Sn -3.68 1.69 -1.00"}, "saddle of the descent by a hop": {"energy_over_the_terrace_site_eV": 0.965, "nearest_neighbours_A": "1 Cu at 2.27, 1 Sn at 2.54", "distance_beyond_the_edge's_row_A": 0.74, "height_over_the_edge's_row_A": 1.96, "most_displaced_atom_of_the_slab": "Cu, by 0.09 Å", "adatom's_Bader_charge_e": 0.04, "adatom's_Hirshfeld_moment_muB": 0.0, "change_in_the_work_function_eV": -0.37, "adatom's_rough_share_of_the_motion_along_the_path": 0.98, "atoms_around_the_adatom_A": "Cu 0.00 0.00 0.00; Cu 0.61 -0.46 -2.13; Sn -1.95 -0.35 -1.59; Sn 3.08 -0.32 -1.58; Cu -0.68 1.15 -3.53; Cu 0.59 -2.91 -2.45; Cu 1.85 1.16 -3.54"}, "saddle of the descent by exchange": {"energy_over_the_terrace_site_eV": 0.374, "nearest_neighbours_A": "1 Cu at 2.28, 1 Cu at 2.35, 1 Sn at 2.51, 1 Cu at 2.54", "distance_beyond_the_edge's_row_A": -0.9, "height_over_the_edge's_row_A": 1.09, "most_displaced_atom_of_the_slab": "Sn, by 1.28 Å, with its neighbours 1 Cu at 2.51, 1 Cu at 2.57, 1 Cu at 2.59, 1 Cu at 2.74, 1 Cu at 2.88 Å", "adatom's_Bader_charge_e": -0.06, "adatom's_Hirshfeld_moment_muB": 0.0, "change_in_the_work_function_eV": -0.06, "adatom's_rough_share_of_the_motion_along_the_path": 0.59, "atoms_around_the_adatom_A": "Cu 0.00 0.00 0.00; Cu 0.84 -1.60 -1.38; Cu -1.80 1.20 -0.92; Sn 0.74 2.39 -0.28; Cu -1.71 -1.37 -1.27; Cu -0.49 0.14 -2.76; Cu 3.07 1.09 -0.91; Cu 1.96 0.11 -2.83; Cu -0.58 2.66 -2.49; Cu 3.29 -1.40 -1.32; Cu -0.52 -2.37 -3.24; Cu 1.99 2.60 -2.51; Cu -3.03 0.13 -2.83"}, "site at the step's foot": {"energy_over_the_terrace_site_eV": -0.42, "nearest_neighbours_A": "1 Cu at 2.38, 1 Cu at 2.39, 1 Cu at 2.45, 1 Cu at 2.46, 1 Cu at 2.47", "distance_beyond_the_edge's_row_A": 2.46, "height_over_the_edge's_row_A": -0.11, "most_displaced_atom_of_the_slab": "Cu, by 0.07 Å", "adatom's_Bader_charge_e": 0.02, "adatom's_Hirshfeld_moment_muB": 0.0, "change_in_the_work_function_eV": -0.07, "atoms_around_the_adatom_A": "Cu 0.00 0.00 0.00; Cu 1.30 -0.90 -1.79; Cu -1.30 -0.90 -1.79; Cu -1.26 1.59 -1.38; Cu 1.26 1.59 -1.38; Cu 0.00 -2.46 -0.24; Cu 0.00 0.61 -3.35; Sn 2.52 -2.34 0.17; Sn -2.52 -2.35 0.17; Cu 0.00 -1.86 -3.75"}, "saddle along the step's foot": {"energy_over_the_terrace_site_eV": -0.002, "nearest_neighbours_A": "1 Cu at 2.29, 1 Cu at 2.42, 1 Cu at 2.59, 1 Sn at 2.61", "distance_beyond_the_edge's_row_A": 2.33, "height_over_the_edge's_row_A": 0.15, "most_displaced_atom_of_the_slab": "Sn, by 0.18 Å", "adatom's_Bader_charge_e": 0.03, "adatom's_Hirshfeld_moment_muB": 0.0, "change_in_the_work_function_eV": -0.1, "adatom's_rough_share_of_the_motion_along_the_path": 0.88, "atoms_around_the_adatom_A": "Cu 0.00 0.00 0.00; Cu -0.13 -0.74 -2.16; Cu -0.14 1.76 -1.65; Cu -1.33 -2.17 -0.48; Sn 1.19 -2.32 0.02; Cu 2.38 -0.71 -1.95; Cu 2.36 1.74 -1.63; Cu -2.64 -0.68 -1.98; Cu -2.63 1.77 -1.64; Cu 1.15 0.79 -3.60; Cu -1.40 0.80 -3.61; Cu -0.11 -3.22 -2.42"}, "rearranged structure": {"energy_over_the_terrace_site_eV": -0.507, "nearest_neighbours_A": "2 Cu at 2.45, 3 Cu at 2.46, 2 Cu at 2.55, 1 Sn at 2.59", "distance_beyond_the_edge's_row_A": -0.05, "height_over_the_edge's_row_A": -0.02, "most_displaced_atom_of_the_slab": "Sn, by 2.39 Å, with its neighbours 1 Cu at 2.59, 2 Cu at 2.66, 1 Cu at 2.67, 1 Cu at 2.68 Å", "adatom's_Bader_charge_e": -0.11, "adatom's_Hirshfeld_moment_muB": 0.0, "change_in_the_work_function_eV": -0.03, "atoms_around_the_adatom_A": "Cu 0.00 0.00 0.00; Cu 1.26 -0.90 -1.90; Cu -1.26 -0.90 -1.90; Cu 0.00 -2.43 -0.38; Cu -2.46 0.08 0.02; Cu 2.46 0.07 0.02; Cu 1.30 1.60 -1.49; Cu -1.30 1.61 -1.50; Sn -0.02 2.51 0.66; Cu -2.51 -2.40 -0.37; Cu 2.51 -2.41 -0.37; Cu 0.00 0.64 -3.45"}}, "clean_surface": {"work_function_eV": {"r²SCAN+rVV10": 4.67, "PBEsol": 4.63, "RPBE": 4.34}}, "free_atom": {"moment_muB": {"r²SCAN+rVV10": 1.0, "PBEsol": 1.0, "RPBE": 1.0}}, "notes_on_the_results": {"doubts": ["The search met a structure in which the atom has gone beneath the surface, or displaced or reacted with its atoms, and which is 0.09 eV lower in r²SCAN+rVV10. So any barriers are those of a metastable adatom. In r²SCAN+rVV10 that structure is the exchange's end."]}, "run_times": ["r²SCAN+rVV10 relaxation of a bulk metal in the DFT code (1 atoms): 8 s on 8 vCPUs (AMD EPYC).", "r²SCAN+rVV10 relaxation of a clean slab (80 atoms): 426 s on 16 vCPUs (AMD EPYC).", "search for sites and paths on the learned potential PET-MAD-S v1.6.0 (81 atoms): 578 s on 8 vCPUs (AMD EPYC).", "r²SCAN+rVV10 single points that steer the search in the DFT code, 7 runs (81 atoms): 93 to 134 s each on 16 vCPUs (AMD EPYC).", "search for sites and paths on the learned potential PET-MAD-S v1.6.0, corrected to the DFT points so far, 5 runs (81 atoms): 345 to 948 s each on 8 vCPUs (AMD EPYC, Intel Xeon).", "r²SCAN+rVV10 points that settle a minimum, and its search for lower states, in the DFT code, 6 runs (81 atoms): 347 to 461 s each on 16 vCPUs (AMD EPYC).", "r²SCAN+rVV10 points that settle a saddle, and its search for lower states, in the DFT code, 7 runs (81 atoms): 422 to 617 s each on 16 vCPUs (AMD EPYC).", "r²SCAN+rVV10 single point of a clean slab, with the search for lower states, in the DFT code (80 atoms): 435 s on 16 vCPUs (AMD EPYC).", "r²SCAN+rVV10 states of a free atom in the DFT code (1 atoms): 31 s on 8 vCPUs (AMD EPYC).", "r²SCAN+rVV10 single points for the adatom's vibrations in the DFT code, 6 runs (81 atoms): 261 to 318 s each on 16 vCPUs (AMD EPYC).", "PBEsol relaxation of a bulk metal in the DFT code (1 atoms): 7 s on 8 vCPUs (AMD EPYC).", "PBEsol relaxation of a clean slab, 2 runs (80 atoms): 52 to 368 s each on 16 vCPUs (AMD EPYC).", "PBEsol single point of a clean slab, with the search for lower states, in the DFT code (80 atoms): 359 s on 16 vCPUs (AMD EPYC).", "PBEsol states of a free atom in the DFT code (1 atoms): 11 s on 8 vCPUs (AMD EPYC).", "PBEsol points that settle a minimum, and its search for lower states, in the DFT code, 3 runs (81 atoms): 289 to 403 s each on 16 vCPUs (AMD EPYC).", "PBEsol points that settle a saddle, and its search for lower states, in the DFT code, 6 runs (81 atoms): 293 to 410 s each on 16 vCPUs (AMD EPYC).", "RPBE relaxation of a bulk metal in the DFT code (1 atoms): 6 s on 8 vCPUs (AMD EPYC).", "RPBE relaxation of a clean slab, 2 runs (80 atoms): 77 to 352 s each on 16 vCPUs (AMD EPYC).", "RPBE single point of a clean slab, with the search for lower states, in the DFT code (80 atoms): 408 s on 16 vCPUs (AMD EPYC).", "RPBE states of a free atom in the DFT code (1 atoms): 11 s on 8 vCPUs (AMD EPYC).", "RPBE points that settle a minimum, and its search for lower states, in the DFT code, 3 runs (81 atoms): 320 to 372 s each on 16 vCPUs (AMD EPYC).", "RPBE points that settle a saddle, and its search for lower states, in the DFT code, 6 runs (81 atoms): 356 to 429 s each on 16 vCPUs (AMD EPYC)."]}